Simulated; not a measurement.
{"formula": "MgFeF5", "space_group": "C2/c", "property": "relaxed structure and formation energy", "method": {"name": "r²SCAN+U (U = 2.5 eV on Fe)", "program": "dft", "known_error": "On oxides and halides with a U in our tests, it missed measured formation enthalpies by 0.03 eV per atom and volumes by 1% on average. Its competing phases and elements may have used any of our builds. Put on one zero, their energies agreed within 0.13 meV per atom in nine of ten, but about one magnetic run in fifty ended in another state."}, "notes": ["A learned potential took the relaxation's first steps, and DFT finished it. No distortion of lower symmetry was looked for, except any that an order of spins or orbitals brings, so the crystal may be unstable against one.", "The hull is built from a list of measured and predicted phases of these elements, in the same method. Most of those were relaxed by a learned potential and then loosely by DFT, which in a few left the potential's cell as it was.", "The energies of the metals with a U, and of O₂, F₂ and Cl₂, each have a shift that is fitted to measured formation enthalpies.", "In our tests on fluorides of Cr and Co, the method favoured the metal's higher valence by about 0.2 eV per metal atom, which bears on the energy above the hull.", "A label such as F1 counts that element's sites, in the structure's order.", "The formation energy is relative to hcp Mg, Fe's fitted energy and F₂'s fitted energy.", "Our list of phases has no other structure of this formula, so none was compared.", "The relaxed crystal is itself among the listed phases, one from the Materials Project.", "Its gap is called direct or indirect in the zone of the magnetic cell, which is twice as large as the crystal's primitive cell and folds its bands.", "In our tests on five chlorides and bromides, the gap in r²SCAN with a U was up to 1.5 eV too narrow. We have tested no fluoride, whose gap may be several eV too narrow.", "r²SCAN+U can choose the wrong magnetic order, or give one to a crystal that really has none."], "values": {"formation_energy_eV_per_atom": -3.096, "energy_above_hull_meV_per_atom": 61, "band_gap_eV": 3.72, "gap_is_direct": true, "least_direct_gap_eV": 3.72, "density_g_per_cm3": 3.38, "volume_Å3_per_atom": 12.28, "magnetic_order": "antiferromagnetic", "kind_of_order_is_decided_in_this_method": true, "net_moment_μB_per_formula_unit": 0.0, "dimensions_of_bonding": 3, "is_polar": false, "nearest_neighbours_Å": {"Fe–F": 1.89, "Mg–F": 1.92}, "neighbours": {"Mg": "7 F (5 at 1.92 to 2.13 and 2 at 2.52 Å) [distorted MgF₇ pentagonal bipyramid]", "Fe": "6 F (2 at 1.89, 2 at 1.92 and 2 at 2.00 Å) [FeF₆ octahedron, angles 81 to 99°]", "F1": "2 Fe at 2.00 Å and 1 Mg at 2.13 Å", "F2": "1 Fe at 1.92 Å and 2 Mg at 1.98 and 2.52 Å", "F3": "1 Fe at 1.89 Å and 1 Mg at 1.92 Å"}, "shortest_distances_of_other_pairs_Å": {"Mg–Fe": 3.42, "Fe–Fe": 3.71, "Mg–Mg": 3.73}, "lowest_mixture_of_other_formulas": [{"formula": "FeF3", "space_group": "R-3c", "share_of_atoms": 0.571, "formation_energy_eV_per_atom": -2.638, "structure_is_from": "the Materials Project"}, {"formula": "MgF2", "space_group": "P4_2/mnm", "share_of_atoms": 0.429, "formation_energy_eV_per_atom": -3.849, "structure_is_from": "the Materials Project"}], "energy_above_that_mixture_meV_per_atom": 61}, "structure": {"cell": {"a": 8.471, "b": 6.111, "c": 7.418, "beta": 116.46}, "sites": [["Mg", "4e", 0, 0.4712, 0.25], ["Fe", "4a", 0, 0, 0], ["F", "4e", 0, 0.1227, 0.25], ["F", "8f", 0.0229, 0.304, 0.952], ["F", "8f", 0.2476, 0.0396, 0.6364]], "relaxed_in": "r²SCAN+U (U = 2.5 eV on Fe)", "before_relaxation": {"source": "a calculated one from the Materials Project", "space_group": "C2/c", "cell": {"a": 8.608, "b": 6.2, "c": 7.561, "beta": 116.53}, "sites": [["Mg", "4e", 0, 0.4747, 0.25], ["Fe", "4a", 0, 0, 0], ["F", "4e", 0, 0.1239, 0.25], ["F", "8f", 0.0156, 0.3023, 0.9498], ["F", "8f", 0.2472, 0.0313, 0.6338]]}}, "notes_on_the_results": {"notes": ["Through its 7 F, Mg shares edges with 2 Mg and 2 Fe, and corners with 4 Fe. Through its 6 F, Fe shares edges with 2 Mg, and corners with 4 Mg and 2 Fe (Fe–F–Fe 136°).", "Occupations of the d shells' natural orbitals, out of 1 for each spin, with U = 2.5 eV on Fe: Fe, majority 0.99 × 5 and minority 0.21, 0.17, 0.09, 0.08, 0.06."]}, "run_times": {"relaxation_and_ground_state": ["The learned potential PET-OMat, first guess at the structure, which DFT may not use (14 atoms): 7 s on 4 vCPUs (Intel Xeon).", "r²SCAN+U single point, 15 runs: from 5 s (14 atoms, 45 k-points, light settings) to 69 s (28 atoms, 24 k-points, spin-polarised, light settings) on 4 vCPUs, summing to 4.4 min.", "r²SCAN+U single point (28 atoms, 144 k-points, spin-polarised): 36 s on 16 vCPUs (AMD EPYC).", "r²SCAN+U relaxation (14 atoms, 60 k-points, spin-polarised, 5 steps): 37 s on 4 vCPUs (Intel Xeon Platinum 8124M).", "r²SCAN+U single point with band energies (28 atoms, 144 k-points, bands at 115 k-points, spin-polarised): 51 s on 16 vCPUs (AMD EPYC).", "r²SCAN+U single point with band energies (28 atoms, 144 k-points, bands at 60 k-points, spin-polarised): 4 s on one H100 GPU.", "Together these used 44 vCPU-minutes and 4 s of an H100."]}}